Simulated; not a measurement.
{"series": "Ions by the loss of F from TaOFₙ, in the gas", "what_changes": "the number of F ligands, n", "about": "These values are gathered from the members' own records, and the series may have further members that aren't given here. A pair of members is compared in the methods that have both. The methods disagree on it if two put it in opposite orders, each by more than any stated margin, and it's otherwise too close to tell if one is within that margin. Signs are counted likewise. A percentage is null where the mean size is within the margin. Agreement between methods doesn't show that they're right.", "quantities": [{"quantity": "the threshold at 0 K of dissociative attachment, with the electron on what is lost, in eV", "methods_and_checks": ["A threshold is the least energy that an electron has to bring for the parts at rest, with no barrier or resonance calculated, and a negative one means that the step gives out energy. Single points in PySCF, in a triple-zeta basis with diffuse functions (quadruple zeta for CCSD(T)), on ωB97X-D3(BJ) structures, with a shared spin–orbit shift and, unless the value is vertical, zero-point energy. A member may never have been made. Each ion has the lowest form that any start reached. Other isomers weren't searched for, and may lie lower. Thresholds of attachment aren't checked against measurements."], "members": [{"member": "e⁻ + TaOF → TaO + F⁻", "note": "In ωB97M-V, TaOF is a mixture of spins (⟨S²⟩ is 0.41, against 0.00 for a pure singlet), and no energy is corrected for that.", "ωB97M-V": 2.56, "PBE0-D3(BJ)": 2.72, "r²SCAN-D4": 2.87, "B2GP-PLYP-D3(BJ)": 2.48, "CCSD(T)": 2.5}, {"member": "e⁻ + TaOF2 → TaOF + F⁻", "note": "In ωB97M-V, TaOF is a mixture of spins (⟨S²⟩ is 0.41, against 0.00 for a pure singlet), and no energy is corrected for that.", "ωB97M-V": 3.32, "PBE0-D3(BJ)": 3.41, "r²SCAN-D4": 3.52, "B2GP-PLYP-D3(BJ)": 3.38, "CCSD(T)": 3.3}, {"member": "e⁻ + TaOF3 → TaOF2 + F⁻", "ωB97M-V": 3.2, "PBE0-D3(BJ)": 3.2, "r²SCAN-D4": 3.3, "B2GP-PLYP-D3(BJ)": 3.18, "CCSD(T)": 3.18}], "agreement": {"margin": 0.05, "all methods": {"on_each_member's_sign": {"agree": 3, "disagree": 0}, "on_each_pair's_order": {"agree": 3, "disagree": 0}}, "PBE0-D3(BJ) against ωB97M-V": {"on_each_member's_sign": {"agree": 3, "disagree": 0}, "on_each_pair's_order": {"agree": 3, "disagree": 0}, "mean_difference": 0.0833, "mean_absolute_difference_as_percent_of_the_mean_size": 2.8, "mean_absolute_difference_in_changes_between_members_as_percent_of_their_mean_size": 21.1}, "r²SCAN-D4 against ωB97M-V": {"on_each_member's_sign": {"agree": 3, "disagree": 0}, "on_each_pair's_order": {"agree": 3, "disagree": 0}, "mean_difference": 0.203, "mean_absolute_difference_as_percent_of_the_mean_size": 6.7, "mean_absolute_difference_in_changes_between_members_as_percent_of_their_mean_size": 27.6}, "B2GP-PLYP-D3(BJ) against ωB97M-V": {"on_each_member's_sign": {"agree": 3, "disagree": 0}, "on_each_pair's_order": {"agree": 3, "disagree": 0}, "mean_difference": -0.0133, "mean_absolute_difference_as_percent_of_the_mean_size": 1.8, "mean_absolute_difference_in_changes_between_members_as_percent_of_their_mean_size": 18.4}, "CCSD(T) against ωB97M-V": {"on_each_member's_sign": {"agree": 3, "disagree": 0}, "on_each_pair's_order": {"agree": 3, "disagree": 0}, "mean_difference": -0.0333, "mean_absolute_difference_as_percent_of_the_mean_size": 1.1, "mean_absolute_difference_in_changes_between_members_as_percent_of_their_mean_size": 5.3}}}, {"quantity": "the threshold at 0 K of dissociative ionisation, in eV", "methods_and_checks": ["A threshold is the least energy that an electron has to bring for the parts at rest, with no barrier or resonance calculated, and a negative one means that the step gives out energy. Single points in PySCF, in a triple-zeta basis with diffuse functions (quadruple zeta for CCSD(T)), on ωB97X-D3(BJ) structures, with a shared spin–orbit shift and, unless the value is vertical, zero-point energy. A member may never have been made. Each ion has the lowest form that any start reached. Other isomers weren't searched for, and may lie lower. The check that follows covers only the members that are marked as within it. On 16 measured thresholds of dissociative ionisation (of halomethanes, three hydrides and three carbonyls), ωB97M-V is off by a mean of 0.25 eV (2.1%), which passes the limit of 3% that was set beforehand, as do its trends."], "members": [{"member": "e⁻ + TaOF → TaO⁺ + F + 2 e⁻", "note": "In ωB97M-V, TaOF is a mixture of spins (⟨S²⟩ is 0.41, against 0.00 for a pure singlet), and no energy is corrected for that.", "ωB97M-V": 13.97, "PBE0-D3(BJ)": 13.74, "r²SCAN-D4": 13.93, "B2GP-PLYP-D3(BJ)": 13.73, "CCSD(T)": 13.84}, {"member": "e⁻ + TaOF2 → TaOF⁺ + F + 2 e⁻", "ωB97M-V": 14.88, "PBE0-D3(BJ)": 14.75, "r²SCAN-D4": 14.9, "B2GP-PLYP-D3(BJ)": 14.78, "CCSD(T)": 14.81}, {"member": "e⁻ + TaOF3 → TaOF2⁺ + F + 2 e⁻", "ωB97M-V": 15.54, "PBE0-D3(BJ)": 15.41, "r²SCAN-D4": 15.55, "B2GP-PLYP-D3(BJ)": 15.47, "CCSD(T)": 15.5}], "agreement": {"margin": 0.05, "all methods": {"on_each_member's_sign": {"agree": 3, "disagree": 0}, "on_each_pair's_order": {"agree": 3, "disagree": 0}}, "PBE0-D3(BJ) against ωB97M-V": {"on_each_member's_sign": {"agree": 3, "disagree": 0}, "on_each_pair's_order": {"agree": 3, "disagree": 0}, "mean_difference": -0.163, "mean_absolute_difference_as_percent_of_the_mean_size": 1.1, "mean_absolute_difference_in_changes_between_members_as_percent_of_their_mean_size": 6.4}, "r²SCAN-D4 against ωB97M-V": {"on_each_member's_sign": {"agree": 3, "disagree": 0}, "on_each_pair's_order": {"agree": 3, "disagree": 0}, "mean_difference": -0.00333, "mean_absolute_difference_as_percent_of_the_mean_size": 0.2, "mean_absolute_difference_in_changes_between_members_as_percent_of_their_mean_size": 3.8}, "B2GP-PLYP-D3(BJ) against ωB97M-V": {"on_each_member's_sign": {"agree": 3, "disagree": 0}, "on_each_pair's_order": {"agree": 3, "disagree": 0}, "mean_difference": -0.137, "mean_absolute_difference_as_percent_of_the_mean_size": 0.9, "mean_absolute_difference_in_changes_between_members_as_percent_of_their_mean_size": 10.8}, "CCSD(T) against ωB97M-V": {"on_each_member's_sign": {"agree": 3, "disagree": 0}, "on_each_pair's_order": {"agree": 3, "disagree": 0}, "mean_difference": -0.08, "mean_absolute_difference_as_percent_of_the_mean_size": 0.5, "mean_absolute_difference_in_changes_between_members_as_percent_of_their_mean_size": 5.7}}}, {"quantity": "the threshold at 0 K of dissociative attachment, with the electron on what remains, in eV", "methods_and_checks": ["A threshold is the least energy that an electron has to bring for the parts at rest, with no barrier or resonance calculated, and a negative one means that the step gives out energy. Single points in PySCF, in a triple-zeta basis with diffuse functions (quadruple zeta for CCSD(T)), on ωB97X-D3(BJ) structures, with a shared spin–orbit shift and, unless the value is vertical, zero-point energy. A member may never have been made. Each ion has the lowest form that any start reached. Other isomers weren't searched for, and may lie lower. Thresholds of attachment aren't checked against measurements."], "members": [{"member": "e⁻ + TaOF → TaO⁻ + F", "note": "In ωB97M-V, TaOF is a mixture of spins (⟨S²⟩ is 0.41, against 0.00 for a pure singlet), and no energy is corrected for that. Its own record has more doubts.", "ωB97M-V": 5.11, "PBE0-D3(BJ)": 4.99, "r²SCAN-D4": 5.28, "B2GP-PLYP-D3(BJ)": 5.17, "CCSD(T)": 4.98}, {"member": "e⁻ + TaOF2 → TaOF⁻ + F", "ωB97M-V": 4.98, "PBE0-D3(BJ)": 5.04, "r²SCAN-D4": 5.25, "B2GP-PLYP-D3(BJ)": 5.08, "CCSD(T)": 4.95}, {"member": "e⁻ + TaOF3 → TaOF2⁻ + F", "ωB97M-V": 4.69, "PBE0-D3(BJ)": 4.72, "r²SCAN-D4": 4.98, "B2GP-PLYP-D3(BJ)": 4.74, "CCSD(T)": 4.63}], "agreement": {"margin": 0.05, "all methods": {"on_each_member's_sign": {"agree": 3, "disagree": 0}, "on_each_pair's_order": {"agree": 2, "disagree": 0, "too_close_to_tell": 1}}, "PBE0-D3(BJ) against ωB97M-V": {"on_each_member's_sign": {"agree": 3, "disagree": 0}, "on_each_pair's_order": {"agree": 2, "disagree": 0, "too_close_to_tell": 1}, "mean_difference": -0.01, "mean_absolute_difference_as_percent_of_the_mean_size": 1.4, "mean_absolute_difference_in_changes_between_members_as_percent_of_their_mean_size": 42.9}, "r²SCAN-D4 against ωB97M-V": {"on_each_member's_sign": {"agree": 3, "disagree": 0}, "on_each_pair's_order": {"agree": 2, "disagree": 0, "too_close_to_tell": 1}, "mean_difference": 0.243, "mean_absolute_difference_as_percent_of_the_mean_size": 4.9, "mean_absolute_difference_in_changes_between_members_as_percent_of_their_mean_size": 28.6}, "B2GP-PLYP-D3(BJ) against ωB97M-V": {"on_each_member's_sign": {"agree": 3, "disagree": 0}, "on_each_pair's_order": {"agree": 3, "disagree": 0}, "mean_difference": 0.07, "mean_absolute_difference_as_percent_of_the_mean_size": 1.4, "mean_absolute_difference_in_changes_between_members_as_percent_of_their_mean_size": 11.9}, "CCSD(T) against ωB97M-V": {"on_each_member's_sign": {"agree": 3, "disagree": 0}, "on_each_pair's_order": {"agree": 2, "disagree": 0, "too_close_to_tell": 1}, "mean_difference": -0.0733, "mean_absolute_difference_as_percent_of_the_mean_size": 1.5, "mean_absolute_difference_in_changes_between_members_as_percent_of_their_mean_size": 23.8}}}]}